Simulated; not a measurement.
{"formula": "KFeSe2", "space_group": "C2/c", "property": "orbital make-up of the electronic states", "method": {"name": "r²SCAN+rVV10, with Löwdin's projections of the states", "program": "our DFT code", "known_error": "In our tests on 61 crystals, our DFT code and VASP agreed within 0.05 eV on a centre and 1 point on a share nine times in ten, but another choice of orbitals often changes a share by 10 to 60% of itself, and typically moves a centre by 0.1 eV, or by 0.3 for an early metal's d and 0.7 for a metal's p."}, "notes": ["Our DFT code projects the states on free atoms' orbitals, made orthogonal by Löwdin's method, and our own script averages over energy, so counts and shares are approximate.", "A shell's centre is the mean energy of the middle 80% of its filled states, over all its element's atoms, and its marks are the means around their 10% and 90% points. Its count includes its share of the bonds, so a formally empty shell has one too.", "Energies are from the valence-band top, and states are counted down to −12 eV, or −17 for K 3p and Se 4p. A shell may have gaps between its marks, so its centre is a mean and needn't be a level. Weight in a distant band can pull a mark far out, and the centre too.", "The shares of the highest filled and the lowest empty state are means over any states that are degenerate with them. Those within 0.3 eV can differ, since a flatter band nearby can outweigh that state.", "The rest of the states lies in shells that aren't named, such as most elements' outer s, or in no orbital, as between the atoms. Most metals' empty p shells aren't projected on, so their neighbours' counts and shares take in part of that weight.", "These states are calculated without spin–orbit coupling, which would split Se 4p.", "The remaining notes are on the crystal's structure and ground state.", "Without a U, the gap in r²SCAN+rVV10 of a compound with moments on an open d shell can be several times too narrow.", "r²SCAN+rVV10 can choose the wrong magnetic order, or give one to a crystal that really has none."], "values": {"filled_shells": {"K 3p": {"electrons_per_atom": 6.0, "centre_eV": -13.81, "lower_mark_eV": -13.9, "upper_mark_eV": -13.6}, "Fe 3d": {"electrons_per_atom": 6.3, "centre_eV": -3.67, "lower_mark_eV": -4.8, "upper_mark_eV": -1.3}, "Se 4p": {"electrons_per_atom": 4.9, "centre_eV": -2.42, "lower_mark_eV": -4.5, "upper_mark_eV": -0.6}}, "shares_within_0.3_eV_of_the_valence_band_top_percent": {"Se 4p": 82, "Fe 3d": 15, "the rest": 3}, "shares_within_0.3_eV_of_the_conduction_band_bottom_percent": {"Fe 3d": 77, "Se 4p": 18, "the rest": 5}, "shares_of_the_highest_filled_state_percent": {"Se 4p": 83, "Fe 3d": 14, "the rest": 2}, "shares_of_the_lowest_empty_state_percent": {"Fe 3d": 85, "Se 4p": 10, "the rest": 4}}, "structure": {"cell": {"a": 7.244, "b": 11.594, "c": 5.636, "beta": 113.94}, "sites": [["K", "4e", 0, 0.1382, 0.25], ["Fe", "4e", 0, 0.5037, 0.25], ["Se", "8f", 0.2027, 0.3855, 0.1116]], "relaxed_in": "r²SCAN+rVV10", "starting_structure": "a calculated one from the Materials Project"}, "ground_state": {"method": "r²SCAN+rVV10", "program": "our DFT code", "energy_above_hull_meV_per_atom": 0, "magnetic_order": "antiferromagnetic"}, "notes_on_the_results": {"notes": ["The highest energy at which K 3p holds most of the states is −13.70 eV, and the next band begins 0.25 eV above that."]}, "run_times": {"this_property": ["Our DFT code, r²SCAN+rVV10 single point with density of states (8 atoms, 5×5×5 k-mesh, 1,100-point k-mesh for the density of states, spin-polarised): 1.7 min on 16 vCPUs (AMD EPYC)."]}}